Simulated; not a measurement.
{"formula": "SiSe2", "space_group": "P2_1/c", "property": "point defect", "of": {"defect": "B on Si's site", "site": ["Si", "4e", 0.3649, 0.1951, 0.3578]}, "method": {"name": "DD-RSH-CAM supercell at one k-point, with the atoms held where r²SCAN+rVV10 left them after a search in PBEsol, and corrected for its size", "program": "VASP 6.6.1, with our DFT code for the band gap and the permittivities, and pydefect 0.10.1 for the correction", "known_error": "Four deep acceptors' levels were 0.4 to 1.2 eV deeper than measured."}, "notes": ["VASP then ran DD-RSH-CAM on four of the defect's structures and on the perfect cell, with the atoms held. Those are the states that were stable in r²SCAN or might become so, and the hybrid hasn't tested any other charge. The valence-band top is the perfect cell's highest level, moved by r²SCAN's step from its k-point to the true top, and the gap of 3.9 eV is DD-RSH-CAM's by our DFT code. DD-RSH-CAM's share of exact exchange falls from 100% at short range to 20% at long range, which is the inverse of the crystal's electronic permittivity, and is half way between at 0.4 Å.", "This B has no valence electron left to give once the defect's charge is −1, so at +1 the further holes are on the host's atoms, some of which may have formed a new bond. Only the nearest neighbours are listed, so longer bonds may be left out.", "The exact exchange is cut off at 7.8 Å, the radius of a sphere of the supercell's volume, but the nearest images lie only 9.6 Å apart. So electrons partly exchange with their own copies, which lowers the valence band, and can put a level in DD-RSH-CAM too high in the gap by some tenths of an eV.", "The remaining notes are on the crystal's structure and ground state.", "The gap in r²SCAN+rVV10 is typically 20 to 30% too narrow, by our tests."], "caution": "Some of these results are doubtful; see the notes after them.", "values": {"host_band_gap_eV": 3.86, "stable_charges": [1, 0, -1], "transition_levels": [{"charges": "+1/0", "above_valence_band_eV": 0.78, "below_conduction_band_eV": 3.08}, {"charges": "0/-1", "above_valence_band_eV": 1.22, "below_conduction_band_eV": 2.64}]}, "structure": {"cell": {"a": 6.302, "b": 16.984, "c": 6.173, "beta": 100.23}, "sites": [["Si", "4e", 0.1231, 0.0644, 0.1221], ["Si", "4e", 0.3649, 0.1951, 0.3578], ["Se", "4e", 0.0084, 0.0488, 0.7524], ["Se", "4e", -0.0024, 0.6809, 0.2584], ["Se", "4e", 0.4929, 0.1918, 0.7288], ["Se", "4e", 0.4856, 0.0778, 0.2434]], "relaxed_in": "r²SCAN+rVV10", "starting_structure": "a calculated one from the Materials Cloud three-dimensional crystals database, as copied in the data set Massive Atomic Diversity"}, "ground_state": {"method": "r²SCAN+rVV10", "program": "our DFT code", "energy_above_hull_meV_per_atom": 0, "magnetic_order": "none"}, "notes_on_the_results": {"notes": ["Charges from +1 to −1 were calculated, in a supercell of 72 atoms whose images lie 9.6 Å apart. There, at one mean-value k-point, away from Γ, VASP relaxed eight defect structures with PBEsol, and then, with r²SCAN+rVV10, the best at each charge that the defect held. A relaxation stops, often at its first step in the second functional, once it is predicted to gain under 4 meV more in the first or 8 meV in the second, and that gain is counted. One that runs out of steps may have up to 50 meV left. The size correction (after Kumagai and Oba) uses a static permittivity of 5.0 to 7.2 by axis. Of two sites it is on the one that is lowest at a charge of −1, by 0.16 eV in PBEsol. Its other charges were started only there, and on another site its levels may differ.", "As the Fermi level rises through the gap, the defect's charge goes from +1 to 0, then −1. (+1/0) lies 0.78 eV above the valence-band top and 3.08 eV below the conduction-band bottom. (0/−1) lies 1.22 eV above the valence-band top and 2.64 eV below the conduction-band bottom.", "Counting from the valence-band top, the study from r²SCAN+rVV10's energies, in HSE06's gap of 3.2 eV, has (+1/0) unsettled at 0.01 eV; (0/−1) at 1.09 eV. That puts (0/−1) 2.16 eV below HSE06's conduction-band bottom. That study's energy at a charge of 0 isn't plain r²SCAN's, whose self-interaction tends to spread a carrier. The trapped hole's energy is taken from its orbital, as calculated in the same structure without that carrier.", "At a charge of −1, it has 4 Se at 2.08 Å, where Si had 4 Se at 2.29 Å. At a charge of 0, with one unpaired electron and 82% of the atoms' spin on two Se, it has 4 Se at 2.05 to 2.09 Å, where Si had 4 Se at 2.29 Å. At a charge of +1, it has 4 Se at 1.98 to 2.13 Å, where Si had 4 Se at 2.29 Å, and lies 0.6 Å off the site, and one Se atom has moved 0.9 Å towards the defect's site.", "With self-interaction taken out, the study in r²SCAN traps a hole 1.09 eV from the valence-band top, at a charge of 0. Methods can differ by half an eV or more on such a carrier, even on one structure."]}, "run_times": {"this_property": ["Our DFT code, r²SCAN DFPT permittivity and Born charges with their ground state (24 atoms, 30 k-points, further k-points of its own for the field's response): 68 s on 16 vCPUs (AMD EPYC).", "Our DFT code, RPA@r²SCAN dielectric matrix at one q-point with its ground state (24 atoms, 2 k-points, 2,713 empty bands, 100 eV screening cutoff): 3.1 min on 16 vCPUs (AMD EPYC).", "Our DFT code, DD-RSH-CAM single point (24 atoms, 16 k-points): 2.4 min on 32 vCPUs (AMD EPYC).", "Our DFT code, DD-RSH-CAM's screened stand-in single point with band energies (24 atoms, 16 k-points, bands at 2 k-points): 4.0 min on 32 vCPUs (AMD EPYC).", "Our DFT code, r²SCAN single point, 2 runs (24 atoms): 21 s (16 k-points) and 58 s (64 k-points) on 4 vCPUs (Intel Xeon 6975P-C).", "Our DFT code, r²SCAN single point with band energies, 4 runs (24 atoms): from 17 s (30 k-points, bands at 4 k-points) to 80 s (16 k-points, bands at 30 k-points) on 4 vCPUs, summing to 3.1 min.", "Our DFT code, HSE06 single point with band energies (24 atoms, 16 k-points, bands at 2 k-points): 3.0 min on 32 vCPUs (AMD EPYC).", "Our DFT code, r²SCAN DFPT Γ-point phonons, permittivity and Born charges with their ground state (24 atoms, 30 k-points, further k-points of its own for the field's response): 8 s on one H100 GPU.", "pydefect, finite-size charge corrections, 16 runs: 2 to 6 s each on 4 vCPUs, summing to 47 s.", "Its runs, timed or not, include those on the perfect crystal, and the semilocal search for the defect's structures."]}}